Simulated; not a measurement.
{"formula": "CaTaVIr2", "space_group": "I-4m2", "property": "electric field gradients and quadrupole couplings", "method": {"name": "r²SCAN", "program": "dft", "known_error": "These runs use's own PAW data, which differ from the ground state's."}, "notes": ["The gradients are for atoms at rest. Vzz is the tensor's principal value of largest size. A coupling is the size of eQVzz/h, for the isotope's tabulated quadrupole moment Q (Stone, IAEA, INDC(NDS)-0833, 2021).", "Spin–orbit coupling is left out, which can move the gradients at and beside Ta and Ir. In our tests it moved some heavy elements' by next to nothing, and Bi's in Bi₂Se₃ by over half."], "caution": "Some of these results are doubtful; see the notes after them.", "values": {"sites": {"Ca": {"Vzz_1e21_V_per_m2": 1.42, "asymmetry": 0.0, "isotope": "43Ca", "quadrupole_coupling_size_MHz": 1.4, "highest_NQR_line_MHz": 0.3}, "Ta": {"Vzz_1e21_V_per_m2": 26.4, "asymmetry": 0.0, "isotope": "181Ta", "quadrupole_coupling_size_MHz": 2025, "highest_NQR_line_MHz": 434}, "V": {"Vzz_1e21_V_per_m2": 2.95, "asymmetry": 0.0, "isotope": "51V", "quadrupole_coupling_size_MHz": 3.71, "highest_NQR_line_MHz": 0.796}, "Ir": {"Vzz_1e21_V_per_m2": -26.0, "asymmetry": 0.0, "Vzz_axis": "along c (towards a neighbouring Ir)", "isotope": "191Ir", "quadrupole_coupling_size_MHz": 514, "highest_NQR_line_MHz": 257}}}, "structure": {"cell": {"a": 4.321, "c": 10.387}, "sites": [["Ca", "2a", 0, 0, 0], ["Ta", "2c", 0, 0.5, 0.25], ["V", "2d", 0, 0.5, 0.75], ["Ir", "4e", 0, 0, 0.3748]], "relaxed_in": "r²SCAN", "starting_structure": "a calculated one from the Alexandria database"}, "ground_state": {"method": "r²SCAN", "program": "dft", "energy_above_hull_meV_per_atom": 77, "magnetic_order": "none"}, "notes_on_the_results": {"notes": ["By Löwdin's projections in the DFT code, Ir's d orbitals hold 7.93 electrons, and dxy + dx²−y² − (dxz + dyz)/2 − dz² is −0.01, with z along the axis of Vzz. These counts move charge from anions to cations, so they compare only between sites with like neighbours, and to about 0.03 electron. A positive imbalance makes Vzz more positive, but uneven p orbitals, which aren't counted, often outweigh it.", "The gradient at Ir is less sure than the known error says.", "At Ca, Ta and V, a coarser mesh of k-points may change the gradient by up to a quarter, or by 0.04 × 10²¹ V/m² where it is small."]}, "run_times": {"this_property": ["r²SCAN single point with electric field gradients (5 atoms, 4,000 k-points): 39 s on 4 vCPUs (Intel Xeon).", "r²SCAN single point with electric field gradients on a coarser k-mesh as a check (5 atoms, 1,944 k-points): 35 s on 4 vCPUs (Intel Xeon).", "r²SCAN single point (5 atoms, 864 k-points): 20 s on 4 vCPUs (AMD EPYC).", "Together these used 6.3 vCPU-minutes."]}}